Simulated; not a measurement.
{"formula": "Fe2Cr3O12", "space_group": "P2_1/c", "property": "electric field gradients and quadrupole couplings", "method": {"name": "r²SCAN+U (U = 2.5 eV on Fe and 1 eV on Cr)", "program": "dft", "known_error": "In our tests on 74 crystals, none a known magnet or with a U, 83 quadrupole couplings lay typically 10% from the measured ones, but small ones can be far off, and in four salts with nearly degenerate d orbitals Fe's Mössbauer splittings were mostly 1.6 to 3 times too large."}, "notes": ["The gradients are for atoms at rest. Vzz is the tensor's principal value of largest size. A coupling is the size of eQVzz/h, for the isotope's tabulated quadrupole moment Q (Stone, IAEA, INDC(NDS)-0833, 2021). A site's number counts its element's sites in the structure's order.", "The gradients are those of the magnetic state, whose order, uneven filling of the orbitals or slight distortion can give a site a gradient or an asymmetry that the structure's symmetry forbids. Where it makes a site's atoms differ, the largest is given. An NQR line leaves out the hyperfine field of that order, which would split it.", "The remaining notes are on the crystal's structure and ground state.", "In our tests on oxides, the gap in r²SCAN with a U missed measured ones by 0.5 eV on average, and was about as often too wide as too narrow.", "r²SCAN+U can choose the wrong magnetic order, or give one to a crystal that really has none."], "caution": "Some of these results are doubtful; see the notes after them.", "values": {"sites": {"Fe1": {"Vzz_1e21_V_per_m2": -1.02, "asymmetry": 0.88}, "Fe2": {"Vzz_1e21_V_per_m2": 1.44, "asymmetry": 0.53}, "Cr1": {"Vzz_1e21_V_per_m2": -1.02, "asymmetry": 0.65, "isotope": "53Cr", "quadrupole_coupling_size_MHz": 3.69, "highest_NQR_line_MHz": 1.97}, "Cr2": {"Vzz_1e21_V_per_m2": -1.08, "asymmetry": 0.97, "isotope": "53Cr", "quadrupole_coupling_size_MHz": 3.93, "highest_NQR_line_MHz": 2.25}, "Cr3": {"Vzz_1e21_V_per_m2": 0.66, "asymmetry": 0.63, "isotope": "53Cr", "quadrupole_coupling_size_MHz": 2.4, "highest_NQR_line_MHz": 1.27}, "O1": {"Vzz_1e21_V_per_m2": 4.65, "asymmetry": 0.36, "Vzz_axis": "at 15° to its shortest bond (to Cr)", "isotope": "17O", "quadrupole_coupling_size_MHz": 2.88, "highest_NQR_line_MHz": 0.842}, "O2": {"Vzz_1e21_V_per_m2": 5.01, "asymmetry": 0.16, "Vzz_axis": "towards a neighbouring Cr", "isotope": "17O", "quadrupole_coupling_size_MHz": 3.1, "highest_NQR_line_MHz": 0.926}, "O3": {"Vzz_1e21_V_per_m2": 4.87, "asymmetry": 0.06, "Vzz_axis": "towards a neighbouring Cr", "isotope": "17O", "quadrupole_coupling_size_MHz": 3.01, "highest_NQR_line_MHz": 0.904}, "O4": {"Vzz_1e21_V_per_m2": 4.89, "asymmetry": 0.21, "Vzz_axis": "towards a neighbouring Cr", "isotope": "17O", "quadrupole_coupling_size_MHz": 3.02, "highest_NQR_line_MHz": 0.9}, "O5": {"Vzz_1e21_V_per_m2": 4.76, "asymmetry": 0.07, "Vzz_axis": "at 15° to its shortest bond (to Cr)", "isotope": "17O", "quadrupole_coupling_size_MHz": 2.95, "highest_NQR_line_MHz": 0.883}, "O6": {"Vzz_1e21_V_per_m2": 5.07, "asymmetry": 0.1, "Vzz_axis": "towards a neighbouring Cr", "isotope": "17O", "quadrupole_coupling_size_MHz": 3.14, "highest_NQR_line_MHz": 0.939}, "O7": {"Vzz_1e21_V_per_m2": 5.1, "asymmetry": 0.17, "Vzz_axis": "towards a neighbouring Cr", "isotope": "17O", "quadrupole_coupling_size_MHz": 3.16, "highest_NQR_line_MHz": 0.941}, "O8": {"Vzz_1e21_V_per_m2": 4.84, "asymmetry": 0.06, "Vzz_axis": "towards a neighbouring Cr", "isotope": "17O", "quadrupole_coupling_size_MHz": 3.0, "highest_NQR_line_MHz": 0.898}, "O9": {"Vzz_1e21_V_per_m2": 5.19, "asymmetry": 0.11, "Vzz_axis": "towards a neighbouring Cr", "isotope": "17O", "quadrupole_coupling_size_MHz": 3.21, "highest_NQR_line_MHz": 0.962}, "O10": {"Vzz_1e21_V_per_m2": 4.96, "asymmetry": 0.2, "Vzz_axis": "at 13° to its shortest bond (to Cr)", "isotope": "17O", "quadrupole_coupling_size_MHz": 3.07, "highest_NQR_line_MHz": 0.914}, "O11": {"Vzz_1e21_V_per_m2": 4.48, "asymmetry": 0.17, "Vzz_axis": "at 15° to its shortest bond (to Cr)", "isotope": "17O", "quadrupole_coupling_size_MHz": 2.78, "highest_NQR_line_MHz": 0.828}, "O12": {"Vzz_1e21_V_per_m2": 5.28, "asymmetry": 0.15, "Vzz_axis": "towards a neighbouring Cr", "isotope": "17O", "quadrupole_coupling_size_MHz": 3.27, "highest_NQR_line_MHz": 0.977}}}, "structure": {"cell": {"a": 8.81, "b": 9.024, "c": 15.016, "beta": 125.14}, "sites": [["Fe", "4e", 0.1286, 0.0347, 0.3795], ["Fe", "4e", 0.3705, 0.0316, 0.1179], ["Cr", "4e", 0.0377, 0.6171, 0.6434], ["Cr", "4e", 0.2512, 0.121, 0.6481], ["Cr", "4e", 0.4589, 0.7493, 0.9902], ["O", "4e", 0.0297, 0.7154, 0.1824], ["O", "4e", 0.0978, 0.0018, 0.2407], ["O", "4e", 0.1003, 0.0802, 0.6746], ["O", "4e", 0.1653, 0.0786, 0.5219], ["O", "4e", 0.1895, 0.6093, 0.613], ["O", "4e", 0.1702, 0.0762, 0.963], ["O", "4e", 0.2664, 0.6556, 0.9375], ["O", "4e", 0.2919, 0.2, 0.1669], ["O", "4e", 0.3627, 0.1392, 0.4353], ["O", "4e", 0.4427, 0.0258, 0.7297], ["O", "4e", 0.4664, 0.6798, 0.3922], ["O", "4e", 0.4684, 0.6191, 0.5683]], "relaxed_in": "r²SCAN+U (U = 2.5 eV on Fe and 1 eV on Cr)", "starting_structure": "a calculated one from the Materials Project"}, "ground_state": {"method": "r²SCAN+U", "program": "dft", "energy_above_hull_meV_per_atom": 0, "magnetic_order": "antiferromagnetic"}, "notes_on_the_results": {"notes": ["By Löwdin's projections, O12's p orbital along the axis of Vzz holds 1.52 electrons, and the two across it 1.64 each on average; O7's p orbital along the axis of Vzz holds 1.51 electrons, and the two across it 1.63 each on average; O9's p orbital along the axis of Vzz holds 1.52 electrons, and the two across it 1.64 each on average. These counts move charge from anions to cations, so they compare only between sites with like neighbours, and to about 0.03 electron. In our tests an imbalance of under 0.2 electron followed the gradient poorly.", "Where the asymmetry is near 1, Vzz's sign and axis say little."]}, "run_times": {"this_property": ["r²SCAN+U single point with electric field gradients (68 atoms, 48 k-points, spin-polarised): 5.3 min on 16 vCPUs (AMD EPYC).", "r²SCAN+U single point (68 atoms, 48 k-points, spin-polarised): 5.8 min on 16 vCPUs (AMD EPYC).", "Together these used 3.0 vCPU-hours."]}}